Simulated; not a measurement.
{"formula": "TaFeNiRh", "space_group": "Pmmm", "property": "plasma frequency and Fermi velocity", "method": {"name": "r²SCAN", "program": "The DFT code and BoltzTraP2 26.3.1", "known_error": "In our tests on 28 metals, its plasma frequencies missed the measured ones by 13% in the median and were mostly too high, most of all in the magnets Fe and FeSn, at 1.7 and 2.6 times the measured."}, "notes": ["BoltzTraP2 interpolated the bands from 629 irreducible k-points. The sums over the Fermi surface are at 300 K, without spin–orbit coupling. The plasma frequency is Drude's, unscreened. All electrons are taken to have one mean free path λ, which isn't calculated. Correlations that make electrons heavier are left out.", "These are the figures of the magnetic order that is given, and can change much with that order.", "The remaining notes are on the crystal's structure and ground state.", "r²SCAN puts the magnetic metals Cr, Fe and Co too low in energy beside many of their compounds, so one that has been made can seem unstable, most of all where that element is among its competing phases.", "r²SCAN can give a metal moments that are too large, or that the real one lacks, and can choose the wrong order."], "structure": {"cell": {"a": 3.746, "b": 3.745, "c": 3.761}, "sites": [["Ta", "1a", 0, 0, 0], ["Fe", "1f", 0.5, 0.5, 0], ["Ni", "1g", 0, 0.5, 0.5], ["Rh", "1d", 0.5, 0, 0.5]], "relaxed_in": "r²SCAN", "starting_structure": "a calculated one from the Alexandria database"}, "values": {"plasma_frequency_eV": 3.85, "rms_fermi_velocity_1e5_m_per_s": 4.77, "resistivity_times_mean_free_path_1e-16_ohm_m2": 18.1, "lowest_plasma_frequency_eV": 3.84, "highest_plasma_frequency_eV": 3.87, "resistivity_times_mean_free_path_along_best_axis_1e-16_ohm_m2": 16.8, "resistivity_times_mean_free_path_along_worst_axis_1e-16_ohm_m2": 19.5, "spin_polarisation_of_current_percent": -52}, "ground_state": {"method": "r²SCAN", "program": "dft", "energy_above_hull_meV_per_atom": 42, "magnetic_order": "ferromagnetic"}, "notes_on_the_results": {"notes": ["The plasma frequency is 3.87 eV along b, 3.84 along c and 3.84 along a, with a root mean square of 3.85.", "The resistivity times λ is 16.8 × 10⁻¹⁶ Ω m² along b, 18.4 along a and 19.5 along c, with a harmonic mean of 18.1.", "The mean plasma frequency is 1.88 eV for the majority spin and 3.36 eV for the minority spin, which add in squares. In these sums the two spins have 0.02 and 0.31 states per eV and atom, with root-mean-square velocities of 9.70 and 4.28 × 10⁵ m/s. With one relaxation time, the current's spin polarisation is 52%, in favour of the minority spin."]}, "run_times": {"this_property": ["r²SCAN single point with band energies, 3 runs (4 atoms, 4,056 k-points, spin-polarised): from 13 s (bands at 320 k-points) to 21 s (bands at 629 k-points) on 16 vCPUs (AMD EPYC), summing to 52 s.", "BoltzTraP2, band interpolation and Boltzmann transport, 2 runs (4 atoms, 11 bands): 15 s (225 irreducible k-points) and 19 s (629 irreducible k-points) on 4 vCPUs (AMD EPYC).", "Together these used 16 vCPU-minutes."]}}